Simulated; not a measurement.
{"material": "amorphous SiO₂/largely crystalline HfO₂ with an oxide layer of 75% Ga and 25% Eu", "family": "dipole layers between amorphous silica and largely crystalline hafnia", "design": {"dopant": "Eu", "codopant": "Ga", "share": 75}, "added_cations_1e14_per_cm2": {"Eu": 1.81, "Ga": 5.44}, "method": "Learned potentials made this structure. NEP89 quenched the two films, and PET-MAD relaxed them, and then, with every mass set to 25 u, melted the middle of the stack at 5000 K, held it at 3200 K for 4.5 ps, cooled it to 1400 K in 9 ps and then to 100 K, and relaxed it. r²SCAN in VASP at 420 eV (PAW, Γ point, dipole correction) then relaxed it for up to 12 steps, towards 0.12 eV/Å. Atoms tagged 0 stayed where the potentials put them, and those tagged 2 moved as one body. A threshold shift is the vacuum step of a blank, which is the same stack with a layer of HfO₂, less this stack's. The learned potential is poor for open 4f shells, so it melted Y in place of Eu, and only the DFT relaxation tells the two apart. There Eu is trivalent, with its 4f electrons held in the core, so their levels are left out of the gap. Our DFT code has no PAW file of Eu, Gd or Yb with 4f in the core, so VASP calculated these cells. The undoped ones are our DFT code's.", "check_against_measurements": "This method missed its check: for six elements, differences between mean shifts were 0.32 V off, where 0.25 was allowed and predicting no change gives 0.44. That supports a large change's direction, and not its size. The other quantities are unchecked. No measured shift was compared for Eu. No measured shift was compared for Ga.", "limits": "There is no silicon channel, gate metal or fixed charge, and the layer was put at the interface by hand. The potentials have no explicit long-range electrostatics. PET-MAD's energies favour large dipoles more than r²SCAN's do, so it probably exaggerates differences between layers. The slab's free faces can set its gap. The melt's height is fixed by an assumed volume for each oxide, which the added thickness mostly repeats.", "note": "This is one small glass. Its step scatters from glass to glass by 0.6 to 1.2 V, depending on the layer, so only the mean of many is a prediction. A state's shares are of its weight inside VASP's PAW spheres, and another division would give other shares.", "zero_of_the_shifts": "The blank only adds HfO₂ to HfO₂, which should shift nothing, yet its vacuum step lies 0.26 ± 0.05 V from that of the stack with no layer, for an unknown cause. So the zero of these shifts is unsure by about that much, and those from the blank were mostly more negative than the measured ones. This layer's mean shift is negative from the blank and positive from the stack with no layer, so the calculation doesn't show which way it moves a threshold.", "threshold_shift_of_all_cells_V": {"mean": -0.096, "standard_error": 0.076, "cells": 128, "mean_from_the_stack_with_no_layer": 0.169}, "r2SCAN": {"vacuum_step_hafnia_less_silica_eV": -0.145, "slab_gap_eV": 2.543, "highest_filled_state_shares": {"O": 0.89, "Si": 0.0, "Hf": 0.11, "Ga": 0.0, "Eu": 0.0}, "lowest_empty_state_shares": {"O": 0.45, "Si": 0.05, "Hf": 0.04, "Ga": 0.42, "Eu": 0.04}, "threshold_shift_V": -0.946, "largest_force_left_eV_per_angstrom": 0.09, "dopants": {"Eu": {"effective_coordination_number": 5.6, "oxygen_bond_angstrom": 2.314, "share_of_its_oxygens_on_Si": 0.09, "share_of_its_oxygens_on_Hf": 0.91}, "Ga": {"effective_coordination_number": 4.1, "oxygen_bond_angstrom": 1.874, "share_of_its_oxygens_on_Si": 0.4, "share_of_its_oxygens_on_Hf": 0.6}}, "Si_O_Si_bridges": 44, "oxygens_on_one_Si": 8, "O_O_bonds": 0}, "structure_from_the_learned_potentials": {"cell_angstrom": [10.5, 10.5, 29.0], "elements": "O O O Si O O Si Si O O O O O O Si O O Si Si O O O Si O O Si Si Si Si O O O Si Si O O O O O O O O O Si O Si O O O O O O Si Si Si O Si O Si O Si O O Si O Si Si O O O O O O O Hf Hf O O O Hf O O O Hf O Hf Hf O O O O Hf O Hf O O Hf O Hf O Hf O O Hf O Hf O O O O O O Hf O O O O Hf Hf Hf O O O O O Hf O Hf O O O Hf Hf Hf O O Hf O Hf O O O O O Ga O O Ga Eu O Ga Ga Ga O O O O O Eu O O O O Ga", "tags": "01010100010011000111100111110000001010000111001100110011100000001111001121211112211112222111111121111222212212222111221122211112121121122122112111111111111111111111", "positions_angstrom": [[1.491, 1.993, 8.889], [2.324, 4.24, 10.278], [9.067, 2.102, 5.383], [5.922, 8.662, 13.402], [9.126, 8.83, 7.541], [2.789, 5.965, 12.277], [10.117, 4.784, 8.265], [3.852, 3.66, 6.552], [1.049, 8.034, 7.607], [5.422, 8.659, 9.781], [8.272, 7.332, 5.54], [5.706, 0.946, 8.11], [7.314, 2.073, 9.943], [0.266, 10.207, 8.861], [5.2, 6.271, 7.166], [8.322, 10.027, 5.345], [3.523, 3.583, 8.112], [0.65, 0.913, 9.84], [2.249, 4.491, 11.872], [0.675, 4.332, 12.269], [7.7, 7.61, 10.641], [2.605, 4.09, 5.64], [10.39, 8.672, 8.543], [3.428, 0.732, 12.854], [9.477, 6.242, 11.956], [8.446, 2.172, 11.097], [6.765, 8.916, 10.546], [9.839, 4.734, 11.45], [1.323, 4.971, 6.014], [8.034, 4.657, 5.737], [4.728, 7.453, 6.161], [4.507, 6.543, 8.614], [7.152, 0.854, 8.861], [3.943, 8.838, 6.456], [3.136, 7.888, 10.569], [4.949, 4.838, 6.462], [10.085, 4.8, 9.855], [9.481, 3.463, 7.561], [6.614, 1.457, 5.664], [8.233, 0.871, 7.642], [0.058, 4.29, 5.275], [7.539, 10.058, 9.74], [3.138, 3.376, 12.639], [4.085, 7.969, 9.253], [1.112, 4.947, 7.642], [1.286, 8.006, 5.995], [9.831, 1.688, 10.439], [3.659, 2.052, 10.407], [4.82, 10.1, 6.03], [6.773, 6.34, 7.428], [8.637, 3.673, 11.689], [10.202, 7.899, 9.961], [9.26, 3.594, 5.944], [5.319, 1.043, 6.52], [2.754, 2.946, 9.377], [4.611, 7.829, 12.902], [3.91, 2.039, 12.029], [9.29, 6.03, 7.625], [9.034, 8.709, 5.916], [0.013, 8.662, 5.267], [8.076, 6.075, 6.544], [2.578, 8.879, 5.606], [1.52, 6.485, 5.517], [8.101, 0.973, 6.019], [6.492, 9.417, 12.061], [3.192, 7.518, 12.154], [9.212, 7.648, 11.206], [2.078, 8.424, 12.987], [3.565, 8.89, 8.036], [4.25, 2.17, 6.124], [5.495, 2.13, 12.295], [8.112, 1.2, 12.442], [6.872, 5.371, 23.027], [3.15, 5.769, 17.903], [4.16, 5.608, 23.127], [4.808, 1.905, 18.77], [0.446, 0.246, 13.959], [2.853, 1.123, 19.016], [5.478, 4.863, 16.237], [4.276, 1.705, 23.166], [8.184, 0.256, 23.169], [0.494, 10.21, 19.918], [5.218, 6.811, 19.28], [9.562, 9.095, 19.318], [8.842, 10.249, 17.665], [6.941, 7.298, 22.34], [1.378, 3.564, 21.558], [5.238, 7.321, 23.56], [10.457, 3.488, 23.146], [0.444, 8.704, 17.684], [5.707, 0.22, 19.685], [1.719, 2.692, 18.208], [6.652, 1.932, 15.075], [2.769, 10.303, 17.323], [8.255, 1.256, 20.624], [4.564, 0.523, 17.075], [9.534, 9.078, 22.962], [2.538, 6.561, 20.203], [1.591, 7.119, 18.494], [7.842, 3.92, 20.075], [8.465, 2.428, 18.931], [8.0, 8.056, 23.733], [8.287, 6.181, 21.196], [9.15, 5.108, 22.721], [5.667, 1.955, 21.733], [3.371, 4.774, 16.279], [2.69, 2.115, 22.085], [4.87, 5.395, 21.312], [5.098, 3.67, 19.662], [2.306, 5.021, 22.564], [2.954, 10.497, 23.326], [8.459, 9.012, 21.252], [6.362, 3.877, 21.579], [3.106, 8.634, 18.332], [3.388, 9.462, 20.971], [2.322, 3.863, 19.761], [10.233, 6.768, 23.206], [4.149, 8.935, 22.796], [9.947, 4.297, 16.626], [10.381, 9.982, 16.234], [4.607, 3.655, 23.641], [5.468, 0.016, 23.287], [7.995, 3.295, 22.625], [0.109, 7.33, 19.918], [8.276, 7.362, 18.741], [9.184, 5.698, 19.404], [6.683, 2.144, 17.846], [9.361, 1.8, 22.503], [5.786, 9.985, 14.35], [0.182, 0.35, 23.114], [0.139, 5.859, 17.793], [7.14, 3.568, 16.115], [6.804, 0.115, 21.661], [4.841, 8.809, 19.43], [10.306, 7.922, 15.094], [2.853, 7.348, 23.022], [1.663, 0.219, 21.593], [5.989, 8.753, 17.637], [1.269, 6.826, 21.815], [5.774, 8.769, 21.393], [0.325, 1.917, 21.067], [10.483, 5.07, 21.093], [0.811, 8.794, 21.929], [3.605, 3.044, 17.409], [3.895, 5.244, 19.665], [8.583, 4.57, 15.178], [7.006, 7.631, 14.072], [6.304, 1.116, 13.507], [6.516, 6.64, 17.628], [1.328, 0.272, 11.132], [9.316, 0.073, 13.231], [8.749, 8.092, 14.21], [1.664, 7.782, 14.8], [8.596, 9.937, 14.876], [2.531, 6.287, 15.238], [9.302, 8.765, 12.437], [1.42, 3.808, 16.414], [8.893, 2.542, 16.777], [6.729, 0.057, 16.602], [8.081, 4.871, 17.717], [10.264, 3.38, 18.66], [1.998, 9.375, 15.674], [1.06, 0.955, 17.04], [1.852, 10.378, 12.813]]}, "structure_after_r2SCAN": {"cell_angstrom": [10.5, 10.5, 29.0], "elements": "O O O Si O O Si Si O O O O O O Si O O Si Si O O O Si O O Si Si Si Si O O O Si Si O O O O O O O O O Si O Si O O O O O O Si Si Si O Si O Si O Si O O Si O Si Si O O O O O O O Hf Hf O O O Hf O O O Hf O Hf Hf O O O O Hf O Hf O O Hf O Hf O Hf O O Hf O Hf O O O O O O Hf O O O O Hf Hf Hf O O O O O Hf O Hf O O O Hf Hf Hf O O Hf O Hf O O O O O Ga O O Ga Eu O Ga Ga Ga O O O O O Eu O O O O Ga", "tags": "01010100010011000111100111110000001010000111001100110011100000001111001121211112211112222111111121111222212212222111221122211112121121122122112111111111111111111111", "positions_angstrom": [[1.491, 1.993, 8.889], [2.312, 4.228, 10.25], [9.067, 2.102, 5.383], [5.937, 8.6, 13.363], [9.126, 8.83, 7.541], [2.811, 5.935, 12.211], [10.117, 4.784, 8.265], [3.852, 3.66, 6.552], [1.049, 8.034, 7.607], [5.464, 8.658, 9.698], [8.272, 7.332, 5.54], [5.706, 0.946, 8.11], [7.324, 2.11, 9.881], [0.266, 10.196, 8.888], [5.2, 6.271, 7.166], [8.322, 10.027, 5.345], [3.523, 3.583, 8.112], [0.666, 0.914, 9.852], [2.254, 4.469, 11.842], [0.683, 4.314, 12.248], [7.738, 7.568, 10.515], [2.605, 4.09, 5.64], [10.39, 8.672, 8.543], [3.516, 0.703, 12.787], [9.466, 6.224, 11.93], [8.445, 2.173, 11.047], [6.801, 8.874, 10.482], [9.83, 4.712, 11.455], [1.323, 4.971, 6.014], [8.034, 4.657, 5.737], [4.728, 7.453, 6.161], [4.507, 6.543, 8.614], [7.152, 0.854, 8.861], [3.943, 8.838, 6.456], [3.176, 7.884, 10.542], [4.949, 4.838, 6.462], [10.073, 4.781, 9.851], [9.481, 3.463, 7.561], [6.614, 1.457, 5.664], [8.233, 0.871, 7.642], [0.058, 4.29, 5.275], [7.558, 10.072, 9.741], [3.152, 3.345, 12.587], [4.104, 7.973, 9.239], [1.112, 4.947, 7.642], [1.286, 8.006, 5.995], [9.838, 1.698, 10.402], [3.668, 2.034, 10.35], [4.82, 10.1, 6.03], [6.773, 6.34, 7.428], [8.63, 3.654, 11.674], [10.245, 7.844, 9.923], [9.26, 3.594, 5.944], [5.319, 1.043, 6.52], [2.748, 2.939, 9.361], [4.618, 7.775, 12.881], [3.941, 2.024, 11.961], [9.29, 6.03, 7.625], [9.034, 8.709, 5.916], [0.013, 8.662, 5.267], [8.076, 6.075, 6.544], [2.578, 8.879, 5.606], [1.52, 6.485, 5.517], [8.101, 0.973, 6.019], [6.517, 9.313, 12.003], [3.206, 7.489, 12.114], [9.229, 7.609, 11.143], [2.064, 8.408, 12.85], [3.565, 8.89, 8.036], [4.25, 2.17, 6.124], [5.528, 2.14, 12.167], [8.091, 1.138, 12.306], [7.108, 5.343, 22.61], [3.4, 5.717, 17.531], [4.396, 5.58, 22.709], [4.998, 1.883, 18.444], [0.438, 0.337, 13.856], [3.043, 1.156, 18.711], [5.678, 4.812, 15.846], [4.512, 1.678, 22.749], [8.42, 0.229, 22.751], [0.781, 10.17, 19.501], [5.46, 6.791, 18.895], [9.821, 9.036, 18.997], [9.079, 10.311, 17.463], [7.177, 7.271, 21.923], [1.614, 3.536, 21.14], [5.474, 7.293, 23.142], [10.694, 3.461, 22.729], [0.719, 8.723, 17.306], [5.96, 0.181, 19.254], [1.931, 2.707, 17.842], [6.784, 1.929, 14.822], [2.884, 10.286, 17.083], [8.485, 1.229, 20.244], [4.673, 0.494, 16.805], [9.77, 9.051, 22.544], [2.779, 6.558, 19.799], [1.83, 7.071, 18.092], [8.091, 3.869, 19.665], [8.722, 2.363, 18.548], [8.236, 8.029, 23.316], [8.523, 6.153, 20.778], [9.386, 5.08, 22.303], [5.903, 1.927, 21.316], [3.585, 4.716, 15.922], [2.926, 2.087, 21.667], [5.106, 5.368, 20.894], [5.326, 3.649, 19.28], [2.542, 4.993, 22.146], [3.191, 10.47, 22.908], [8.695, 8.984, 20.834], [6.598, 3.849, 21.161], [3.331, 8.571, 17.938], [3.627, 9.448, 20.558], [2.543, 3.874, 19.366], [10.469, 6.74, 22.789], [4.385, 8.907, 22.379], [10.167, 4.255, 16.238], [10.52, 10.078, 15.987], [4.843, 3.628, 23.224], [5.704, -0.012, 22.869], [8.231, 3.268, 22.208], [0.36, 7.283, 19.512], [8.57, 7.341, 18.293], [9.426, 5.657, 19.003], [6.895, 2.181, 17.542], [9.597, 1.772, 22.086], [5.797, 9.955, 14.243], [0.418, 0.323, 22.696], [0.385, 5.814, 17.395], [7.355, 3.554, 15.788], [7.04, 0.088, 21.243], [5.056, 8.76, 19.046], [10.388, 7.961, 14.915], [3.089, 7.321, 22.605], [1.899, 0.191, 21.176], [6.161, 8.719, 17.283], [1.506, 6.798, 21.397], [6.011, 8.742, 20.976], [0.55, 1.902, 20.638], [10.718, 5.036, 20.676], [1.048, 8.767, 21.512], [3.822, 3.024, 17.05], [4.134, 5.23, 19.27], [8.793, 4.538, 14.8], [7.031, 7.589, 14.056], [6.298, 1.047, 13.347], [6.738, 6.617, 17.164], [1.348, 0.316, 11.159], [9.342, 0.056, 13.08], [8.788, 8.072, 14.12], [1.732, 7.801, 14.692], [8.638, 9.918, 14.722], [2.664, 6.329, 15.058], [9.297, 8.754, 12.326], [1.645, 3.787, 16.033], [9.105, 2.489, 16.383], [6.913, 0.079, 16.404], [8.332, 4.828, 17.321], [10.48, 3.375, 18.245], [2.157, 9.507, 15.294], [1.228, 0.997, 16.758], [1.925, 10.362, 12.854]]}, "run_times": ["melt and quench of 2 cells with the learned potential PET-MAD, 64 runs (164 atoms): 3,142 to 5,667 s each on 4 vCPUs (AMD EPYC).", "r²SCAN relaxation in VASP, 128 runs (164 atoms): 1,102 to 7,473 s each on 16 vCPUs (AMD EPYC, Intel Xeon).", "HSE06 single point in VASP, 4 runs (164 atoms): 1,458 to 1,995 s each on 16 vCPUs (AMD EPYC, Intel Xeon)."]}